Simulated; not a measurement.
{"formula": "Ag3SbSe3", "space_group": "P2_1/c", "property": "relaxed structure and formation energy", "method": {"name": "r²SCAN", "program": "dft", "known_error": "On compounds other than oxides and halides in our tests, it missed measured formation enthalpies by 0.06 eV per atom and volumes by 1.6% on average. Its competing phases and elements may have used any of our builds. Put on one zero, their energies agreed within 0.13 meV per atom in nine of ten, but about one magnetic run in fifty ended in another state."}, "notes": ["A learned potential took the relaxation's first steps, and DFT finished it. No distortion of lower symmetry was looked for, except any that an order of spins or orbitals brings, so the crystal may be unstable against one.", "The values with spin–orbit coupling rest on a further run, with no atom moved. All the others leave it out.", "The hull is built from a list of measured and predicted phases of these elements, in the same method. Most of those were relaxed by a learned potential and then loosely by DFT, which in a few left the potential's cell as it was.", "In our tests the cohesive energies of 22 transition metals missed by 0.4 eV per atom on average, and a compound carries its elements' errors in proportion.", "A label such as Ag1 counts that element's sites, in the structure's order.", "The formation energy is relative to fcc Ag, rhombohedral Sb and trigonal Se.", "r²SCAN puts Cu's and Ag's filled d levels too high, so such a compound's gap is typically 0.6 to 1.1 eV too narrow, and can close."], "structure": {"cell": {"a": 7.09, "b": 16.669, "c": 6.519, "beta": 116.44}, "sites": [["Ag", "4e", 0.0325, 0.2401, 0.2999], ["Ag", "4e", 0.0862, 0.6101, 0.5432], ["Ag", "4e", 0.4054, 0.1883, 0.1952], ["Sb", "4e", 0.2984, 0.0521, 0.6734], ["Se", "4e", 0.0515, 0.6363, 0.9592], ["Se", "4e", 0.2726, 0.0511, 0.2589], ["Se", "4e", 0.4539, 0.6716, 0.6299]], "relaxed_in": "r²SCAN", "before_relaxation": {"source": "a guess, made by putting other elements into another crystal's structure, and relaxing or resizing it with learned potentials", "space_group": "P2_1/c", "cell": {"a": 7.169, "b": 16.495, "c": 6.511, "beta": 116.13}, "sites": [["Ag", "4e", 0.0269, 0.2404, 0.2972], ["Ag", "4e", 0.0854, 0.6076, 0.5428], ["Ag", "4e", 0.401, 0.1906, 0.1924], ["Sb", "4e", 0.3027, 0.0495, 0.6715], ["Se", "4e", 0.0465, 0.6345, 0.9586], ["Se", "4e", 0.2746, 0.0505, 0.256], ["Se", "4e", 0.4501, 0.67, 0.626]]}}, "values": {"formation_energy_eV_per_atom": -0.195, "energy_above_hull_meV_per_atom": 0, "cohesive_energy_eV_per_atom": 2.87, "band_gap_eV": 1.32, "gap_is_direct": false, "least_direct_gap_eV": 1.44, "density_g_per_cm3": 6.57, "volume_Å3_per_atom": 24.64, "magnetic_order": "none", "formation_energy_with_spin_orbit_eV_per_atom": -0.19, "band_gap_with_spin_orbit_eV": 1.31, "least_direct_gap_with_spin_orbit_eV": 1.42, "dimensions_of_bonding": 3, "is_polar": false, "nearest_neighbours_Å": {"Ag–Se": 2.56, "Sb–Se": 2.59}, "neighbours": {"Ag1": "3 Se (1 at 2.56, 1 at 2.58 and 1 at 3.53 Å, the nearest two 153° apart) and 6 Ag at 2.95 to 3.28 Å [1 more Se at 3.65 Å]", "Ag2": "4 Se (2 at 2.62, 1 at 2.86 and 1 at 3.05 Å) and 2 Ag at 2.95 and 2.96 Å [AgSe₄, with angles of 84 to 148°]", "Ag3": "3 Se (1 at 2.58, 1 at 2.60 and 1 at 2.73 Å) and 2 Ag at 3.00 and 3.13 Å [AgSe₃, with angles of 103, 109 and 146°]", "Sb": "4 Se (3 at 2.59 to 2.64 and 1 at 3.35 Å) [SbSe₃ trigonal pyramid; 1 more Se at 3.56 Å]", "Se1": "3 Ag (1 at 2.56, 1 at 2.58 and 1 at 2.86 Å) and 1 Sb at 2.64 Å", "Se2": "3 Ag (1 at 2.58, 1 at 2.62 and 1 at 3.05 Å) and 2 Sb at 2.63 and 3.35 Å", "Se3": "1 Sb at 2.59 Å and 4 Ag (3 at 2.60 to 2.73 and 1 at 3.53 Å)"}, "shortest_distances_of_other_pairs_Å": {"Ag–Sb": 3.87}, "lowest_mixture_of_other_formulas": [{"formula": "AgSbSe2", "space_group": "C2/c", "share_of_atoms": 0.571, "formation_energy_eV_per_atom": -0.242, "structure_is_by_analogy": true}, {"formula": "Ag2Se", "space_group": "P2_12_12_1", "share_of_atoms": 0.429, "formation_energy_eV_per_atom": -0.132, "structure_is_from": "the Materials Project"}], "energy_above_that_mixture_meV_per_atom": 0}, "notes_on_the_results": {"notes": ["Through its 3 Se, Ag1 shares corners with 7 Ag (Ag–Se–Ag 55 to 145°) and 3 Sb. Through its 4 Se, Ag2 shares edges with 1 Ag and 1 Sb, and corners with 7 Ag (Ag–Se–Ag 55 to 145°) and 4 Sb. Through its 3 Se, Ag3 shares corners with 8 Ag (Ag–Se–Ag 81 to 145°) and 4 Sb. Through its 4 Se, Sb shares edges with 1 Ag and 1 Sb, and corners with 11 Ag.", "The strongest bonds, judged by their lengths, form a three-dimensional network, which would be layers without the Ag–Se bonds of 3.05 Å or more.", "Learned potentials relaxed some other structures of this formula and put them higher, and DFT didn't calculate them, so one may still be lower. The nearest is in space group R3c, and is estimated to lie about 10 meV per atom higher.", "The relaxed crystal is itself among the listed phases, one built by analogy with a form of Ag₃SbS₃.", "No moments survive from a start with parallel spins.", "The band gap is indirect, from a point near k = (0.27, 0, 0.28) to Γ. The least direct gap lies at a point near k = (0.09, 0, −0.13). Here k is in the reciprocal axes of the conventional cell."]}, "run_times": {"relaxation_and_ground_state": ["The learned potential PET-MAD, first guess at the structure, which DFT may not use (28 atoms): 14 s on 4 vCPUs (AMD EPYC).", "r²SCAN single point, 2 runs (28 atoms): 28 s (72 k-points) and 34 s (16 k-points, spin-polarised) on 16 vCPUs.", "r²SCAN single point (28 atoms, 10 k-points): 14 s on 4 vCPUs (AMD EPYC).", "r²SCAN relaxation (28 atoms, 16 k-points, 8 steps): 39 s on 16 vCPUs (AMD EPYC).", "r²SCAN single point with band energies, 5 runs (28 atoms, 16 k-points): from 18 s (bands at 10 k-points) to 43 s (bands at 58 k-points) on 16 vCPUs, summing to 2.2 min.", "r²SCAN+SOC single point with band energies (28 atoms, 10 k-points, bands at 14 k-points): 49 s on 16 vCPUs (AMD EPYC).", "Together these used 77 vCPU-minutes."]}}